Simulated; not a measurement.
{"material": "AuGa on InAlAs₂(110)", "family": "metallic compounds on III–V and II–VI semiconductors", "design": {"semiconductor": "InAlAs2", "face": "(110)", "contact": "AuGa"}, "name": "AuGa on InAlAs₂(110)", "semiconductor": "InAlAs2", "semiconductor_face": "(110)", "contact": "AuGa", "contact_structure": "relaxed from COD 9008926", "contact_space_group": "Pnma", "spin": "none, so any magnetic order is left out", "terminating_element": null, "segregated_element": null, "method": "Periodic cells of alternating semiconductor and contact, each with two interfaces and its own orientation of the contact, which takes the strain. The learned potential PET-MAD chose each cell's endings and arrangement. Our DFT code then relaxed all but the semiconductor's middle in r²SCAN (PAW, 480 eV). A barrier joins r²SCAN's Fermi level to the bulk's HSE06 band edges through the electrostatic potential in that middle, with spin–orbit coupling in the valence edge. It and the interface energy are means of the cell's two interfaces. The interface energy is against the bulk semiconductor and the strained contact, whose strain energy is the learned potential's, at the chemical potentials given, which are in the middle of any range that is left free, and against the pure element for any added atoms. That with no reservoir has each cell at the potentials that favour it least, of those that the two crystals allow with the difference between the two mixed elements held as given. A relaxation has settled once its forces are under 0.12 eV/Å and the next step promises under 0.03 eV, or once they are under 0.35 eV/Å and two steps have gained under 0.03 eV.", "check_against_measurements": {"summary": "This method failed its comparison with measurements on such contacts. Against 47 published barriers of cleanly laid contacts on III–V crystals, nearly all pure metals and two on an antimony-covered face, it was 0.30 eV off (root mean square), and 0.19 eV too low on average. The difference between two contacts on one crystal was 0.22 eV off, which is worse than the 0.17 eV of predicting none, though the difference between two semiconductors under one metal did beat that. These compounds, the ordered alloys and interface energies are unchecked. So these values are this method's, and aren't known to be a real contact's.", "properties": {}}, "notes": ["arsenic's chemical potential is against its layers as r²SCAN relaxed them, which lie much further apart than in grey arsenic", "every interface is clean and at 0 K; the search lets the outer 3 to 4 Å of each crystal mix, which for a reactive metal can take up most or all of the contact, as that may be only 11 Å thick", "the search is short and can miss the lowest arrangement, and the barriers have no image lowering or band bending", "the k-mesh is shifted to leave out the zone's centre, so states at a band's very edge aren't sampled; a negative barrier means that the Fermi level lies in the band, and its size is rough", "VASP supplied the band edges' small steps from the k-mesh to the true extrema, and the spin–orbit shift", "the two mixed elements' chemical potentials differ as the energies of formation of InAs and AlAs do, or as nearly as the contact allows", "InAlAs₂ is an ordered crystal, which stands for the alloy with equal parts"], "electron_barrier_eV": 0.71, "hole_barrier_eV": 0.65, "hse06_band_gap_eV": 1.36, "interface_energy_J_per_m2": 0.59, "interface_energy_with_no_reservoir_J_per_m2": 0.65, "values_are": "means over the cells", "cells_without_a_result": 0, "barrier_standard_error_eV": 0.07, "barrier_standard_error_is": "from the 0.14 eV by which such a contact's cells usually scatter", "chemical_potentials_against_the_elements_eV": {"In": -0.37, "Al": -0.85, "As": -0.37, "Au": -0.22, "Ga": -0.22}, "cells": [{"contact_face": "(111)", "contact_strains_percent": [2.7, -5.8], "area_angstrom2": 98.1, "formula": "Al24As52Au38Ga41In27", "electron_barrier_eV": 0.72, "hole_barrier_eV": 0.64, "interface_energy_J_per_m2": 0.52, "rough_electron_barriers_at_the_semiconductors_upper_and_lower_faces_from_the_field_in_its_middle_eV": [0.78, 0.66], "k_mesh": [4, 2, 1], "largest_force_eV_per_angstrom": 0.053, "relaxation_settled": true, "thickest_mixed_layer_angstrom": 0.1, "contact_atoms": 79, "contact_atoms_over_3.6_angstrom_from_the_semiconductors": 55, "structure_from_the_learned_potential": {"lattice_angstrom": [[-4.156, 5.901, 0.0], [-12.467, -5.901, 0.0], [-2.228, 1.155, 42.022]], "species": ["Ga", "Ga", "Ga", "Au", "Ga", "Au", "Au", "Au", "Au", "Ga", "Au", "Ga", "Au", "Ga", "Ga", "Ga", "Au", "Au", "Ga", "Au", "Ga", "Ga", "In", "Ga", "As", "As", "In", "In", "As", "As", "As", "Al", "Al", "As", "Al", "As", "As", "Al", "As", "As", "As", "In", "As", "In", "In", "In", "Al", "Al", "Al", "Al", "As", "As", "As", "As", "As", "As", "As", "As", "In", "In", "In", "In", "Al", "As", "Al", "As", "Al", "As", "Al", "As", "As", "As", "As", "As", "In", "In", "In", "In", "Al", "As", "Al", "As", "Al", "As", "Al", "As", "As", "As", "As", "As", "In", "In", "In", "In", "Al", "As", "Al", "As", "Al", "As", "Al", "As", "As", "As", "As", "As", "In", "In", "In", "In", "Al", "Al", "Al", "Al", "As", "As", "As", "As", "As", "As", "As", "As", "In", "In", "In", "In", "Ga", "Ga", "Ga", "Ga", "Au", "Au", "Au", "Ga", "Au", "Ga", "Au", "Au", "Ga", "Ga", "Au", "Au", "Au", "Au", "Ga", "Ga", "Au", "Au", "Ga", "Ga", "Ga", "Ga", "Au", "Au", "Ga", "Ga", "Au", "Au", "Au", "Au", "Ga", "Ga", "Au", "Au", "Ga", "Ga", "Ga", "Ga", "Au", "Au", "Ga", "Ga", "Au", "Au", "Au", "Au", "Ga", "Ga", "Au", "Au", "Ga", "Ga"], "cartesian_positions_angstrom": [[-10.696, -2.108, -18.893], [-4.349, 1.052, -19.059], [-5.894, 4.687, -18.815], [-9.757, 0.743, -18.849], [-12.218, 1.628, -18.45], [-3.53, 3.605, -18.918], [-11.926, -3.622, -16.838], [-5.322, -0.857, -17.55], [-14.573, -0.196, -17.054], [-8.55, 2.619, -16.949], [-9.987, -1.351, -16.552], [-7.484, -2.067, -16.715], [-6.512, 4.464, -16.384], [-4.188, 2.947, -16.455], [-12.408, -0.886, -15.772], [-9.323, -4.11, -15.814], [-10.752, 1.421, -15.958], [-6.387, 1.488, -15.962], [-4.291, 5.806, -15.57], [-2.122, 1.537, -15.705], [-4.273, 0.141, -15.355], [-8.451, 0.188, -15.182], [-10.426, 2.897, -13.659], [-2.09, 2.879, -13.55], [-12.553, -1.613, -13.413], [-4.006, 4.473, -13.43], [-6.174, 2.897, -13.6], [-10.33, -3.05, -13.55], [-4.161, -1.399, -13.426], [-8.31, -1.331, -13.25], [-2.084, 1.368, -11.576], [-12.459, -0.073, -11.436], [-4.151, 5.894, -11.412], [-10.412, 1.339, -11.499], [-4.154, 0.005, -11.392], [-6.219, 1.372, -11.444], [-10.36, -4.616, -11.441], [-8.306, 0.052, -11.276], [-12.452, -1.379, -9.349], [-4.147, 4.566, -9.338], [-4.161, -1.345, -9.334], [-2.078, 2.937, -9.422], [-8.314, -1.343, -9.272], [-10.404, 2.95, -9.395], [-10.373, -2.974, -9.368], [-6.223, 2.977, -9.355], [-12.462, -0.013, -7.275], [-4.157, 5.91, -7.261], [-4.154, 0.007, -7.262], [-8.315, 0.022, -7.233], [-2.079, 1.358, -7.303], [-10.396, 1.357, -7.293], [-6.23, 1.356, -7.284], [-10.38, -4.563, -7.278], [-12.467, -1.348, -5.194], [-8.311, -1.348, -5.194], [-4.156, -1.348, -5.194], [-4.156, 4.554, -5.194], [-2.078, 2.951, -5.194], [-10.389, -2.951, -5.194], [-10.389, 2.951, -5.194], [-6.233, 2.951, -5.194], [-12.467, 0.0, -3.117], [-2.078, 1.348, -3.117], [-8.311, 0.0, -3.117], [-10.389, -4.554, -3.117], [-4.156, 0.0, -3.117], [-10.389, 1.348, -3.117], [0.0, 0.0, -3.117], [-6.233, 1.348, -3.117], [-12.467, -1.348, -1.039], [-8.311, -1.348, -1.039], [-4.156, -1.348, -1.039], [-4.156, 4.554, -1.039], [-2.078, 2.951, -1.039], [-10.389, -2.951, -1.039], [-10.389, 2.951, -1.039], [-6.233, 2.951, -1.039], [-12.467, 0.0, 1.039], [-2.078, 1.348, 1.039], [-8.311, 0.0, 1.039], [-10.389, -4.554, 1.039], [-4.156, 0.0, 1.039], [-10.389, 1.348, 1.039], [0.0, 0.0, 1.039], [-6.233, 1.348, 1.039], [-12.467, -1.348, 3.117], [-8.311, -1.348, 3.117], [-4.156, -1.348, 3.117], [-4.156, 4.554, 3.117], [-2.078, 2.951, 3.117], [-10.389, -2.951, 3.117], [-10.389, 2.951, 3.117], [-6.233, 2.951, 3.117], [-12.467, 0.0, 5.194], [-2.078, 1.348, 5.194], [-8.311, 0.0, 5.194], [-10.389, -4.554, 5.194], [-4.156, 0.0, 5.194], [-10.389, 1.348, 5.194], [0.0, 0.0, 5.194], [-6.233, 1.348, 5.194], [-4.176, -1.346, 7.244], [-12.451, -1.375, 7.251], [-8.312, -1.371, 7.258], [-4.164, 4.55, 7.254], [-2.08, 2.951, 7.285], [-10.396, 2.928, 7.297], [-6.256, 2.963, 7.269], [-10.377, -2.994, 7.336], [-4.18, 0.054, 9.262], [-4.159, 5.917, 9.303], [-8.31, -0.048, 9.335], [-12.455, -0.074, 9.337], [-10.379, 1.284, 9.366], [-2.088, 1.363, 9.39], [-6.274, 1.354, 9.357], [-10.365, -4.61, 9.447], [-4.243, -1.296, 11.278], [-8.402, -1.464, 11.339], [-12.382, -1.519, 11.34], [-4.186, 4.559, 11.329], [-10.426, 2.88, 11.438], [-6.298, 3.008, 11.378], [-2.112, 2.926, 11.528], [-10.377, -3.262, 11.755], [-4.014, -0.004, 13.415], [-12.44, -0.19, 13.409], [-4.46, 5.794, 13.471], [-7.615, -1.405, 13.681], [-10.983, 1.837, 13.876], [-2.153, 1.633, 13.891], [-14.68, 0.93, 14.14], [-6.471, 2.609, 13.948], [-9.0, 3.676, 14.608], [-9.601, -2.614, 14.679], [-12.36, -2.74, 14.659], [-6.185, 0.281, 14.894], [-14.735, -1.674, 14.78], [-8.696, 1.099, 14.996], [-6.279, 4.892, 15.208], [-10.729, -0.453, 15.566], [-4.363, 2.738, 15.548], [-12.511, 1.82, 16.382], [-8.007, 3.618, 16.949], [-14.667, 0.442, 16.84], [-6.316, -1.457, 17.327], [-12.757, -4.396, 17.457], [-5.402, 1.109, 17.365], [-11.952, -1.916, 17.302], [-8.965, -1.639, 17.297], [-2.712, 1.036, 16.793], [-8.031, 0.881, 17.54], [-14.604, -2.163, 17.405], [-10.382, 1.814, 17.702], [-4.615, 4.772, 17.35], [-12.671, 0.17, 18.7], [-6.256, 3.187, 18.745], [-3.872, -0.403, 18.883], [-10.295, -3.402, 18.853], [-6.002, -2.078, 19.824], [-12.088, -5.044, 19.963], [-8.392, -1.061, 19.936], [-2.031, 1.916, 19.985], [-7.578, 1.494, 20.223], [-13.838, -1.401, 20.378], [-11.025, -1.259, 20.154], [-4.62, 1.697, 20.266], [-10.186, 1.219, 20.26], [-3.826, 4.154, 19.962], [-8.403, -3.735, 20.595], [-1.931, -0.676, 20.574], [-14.502, 0.68, 21.95], [-8.252, 3.669, 21.563], [-5.994, -0.049, 21.614], [-12.186, -3.001, 21.745], [-7.946, -1.494, 22.536], [-1.636, 1.56, 22.838], [-10.305, -0.449, 22.73], [-3.984, 2.529, 22.997], [-9.366, 2.027, 23.328], [-3.208, 4.93, 23.703]]}, "structure_relaxed_in_r2scan": {"lattice_angstrom": [[-4.156, 5.901, 0.0], [-12.467, -5.901, 0.0], [-2.264, 1.132, 42.065]], "species": ["Ga", "Ga", "Ga", "Au", "Ga", "Au", "Au", "Au", "Au", "Ga", "Au", "Ga", "Au", "Ga", "Ga", "Ga", "Au", "Au", "Ga", "Au", "Ga", "Ga", "In", "Ga", "As", "As", "In", "In", "As", "As", "As", "Al", "Al", "As", "Al", "As", "As", "Al", "As", "As", "As", "In", "As", "In", "In", "In", "Al", "Al", "Al", "Al", "As", "As", "As", "As", "As", "As", "As", "As", "In", "In", "In", "In", "Al", "As", "Al", "As", "Al", "As", "Al", "As", "As", "As", "As", "As", "In", "In", "In", "In", "Al", "As", "Al", "As", "Al", "As", "Al", "As", "As", "As", "As", "As", "In", "In", "In", "In", "Al", "As", "Al", "As", "Al", "As", "Al", "As", "As", "As", "As", "As", "In", "In", "In", "In", "Al", "Al", "Al", "Al", "As", "As", "As", "As", "As", "As", "As", "As", "In", "In", "In", "In", "Ga", "Ga", "Ga", "Ga", "Au", "Au", "Au", "Ga", "Au", "Ga", "Au", "Au", "Ga", "Ga", "Au", "Au", "Au", "Au", "Ga", "Ga", "Au", "Au", "Ga", "Ga", "Ga", "Ga", "Au", "Au", "Ga", "Ga", "Au", "Au", "Au", "Au", "Ga", "Ga", "Au", "Au", "Ga", "Ga", "Ga", "Ga", "Au", "Au", "Ga", "Ga", "Au", "Au", "Au", "Au", "Ga", "Ga", "Au", "Au", "Ga", "Ga"], "cartesian_positions_angstrom": [[-10.63, -2.072, -18.903], [-4.369, 1.06, -19.105], [-5.866, 4.698, -18.853], [-9.738, 0.677, -18.856], [-12.177, 1.657, -18.472], [-3.511, 3.604, -18.904], [-11.927, -3.627, -16.833], [-5.385, -0.861, -17.556], [-14.555, -0.172, -17.127], [-8.562, 2.609, -16.924], [-10.054, -1.399, -16.489], [-7.543, -2.093, -16.742], [-6.481, 4.398, -16.403], [-4.188, 2.9, -16.443], [-12.444, -0.832, -15.74], [-9.34, -4.073, -15.82], [-10.758, 1.401, -15.934], [-6.376, 1.456, -15.965], [-4.29, 5.756, -15.614], [-2.084, 1.522, -15.705], [-4.231, 0.1, -15.386], [-8.462, 0.15, -15.194], [-10.435, 2.878, -13.656], [-2.077, 2.87, -13.546], [-12.564, -1.595, -13.389], [-4.001, 4.462, -13.447], [-6.193, 2.91, -13.619], [-10.317, -2.989, -13.534], [-4.185, -1.397, -13.416], [-8.291, -1.325, -13.228], [-2.085, 1.358, -11.574], [-12.468, -0.063, -11.428], [-4.144, 5.891, -11.429], [-10.415, 1.34, -11.48], [-4.167, 0.006, -11.392], [-6.219, 1.39, -11.44], [-10.366, -4.596, -11.448], [-8.298, 0.064, -11.265], [-12.463, -1.375, -9.343], [-4.142, 4.568, -9.344], [-4.168, -1.346, -9.332], [-2.078, 2.928, -9.433], [-8.32, -1.344, -9.266], [-10.408, 2.95, -9.394], [-10.38, -2.969, -9.376], [-6.222, 2.984, -9.361], [-12.461, -0.009, -7.274], [-4.152, 5.91, -7.266], [-4.157, 0.008, -7.264], [-8.313, 0.022, -7.233], [-2.078, 1.362, -7.305], [-10.394, 1.362, -7.29], [-6.232, 1.367, -7.285], [-10.38, -4.553, -7.278], [-12.467, -1.348, -5.194], [-8.311, -1.348, -5.194], [-4.156, -1.348, -5.194], [-4.156, 4.554, -5.194], [-2.078, 2.951, -5.194], [-10.389, -2.951, -5.194], [-10.389, 2.951, -5.194], [-6.233, 2.951, -5.194], [-12.467, 0.0, -3.117], [-2.078, 1.348, -3.117], [-8.311, 0.0, -3.117], [-10.389, -4.554, -3.117], [-4.156, 0.0, -3.117], [-10.389, 1.348, -3.117], [0.0, 0.0, -3.117], [-6.233, 1.348, -3.117], [-12.467, -1.348, -1.039], [-8.311, -1.348, -1.039], [-4.156, -1.348, -1.039], [-4.156, 4.554, -1.039], [-2.078, 2.951, -1.039], [-10.389, -2.951, -1.039], [-10.389, 2.951, -1.039], [-6.233, 2.951, -1.039], [-12.467, 0.0, 1.039], [-2.078, 1.348, 1.039], [-8.311, 0.0, 1.039], [-10.389, -4.554, 1.039], [-4.156, 0.0, 1.039], [-10.389, 1.348, 1.039], [0.0, 0.0, 1.039], [-6.233, 1.348, 1.039], [-12.467, -1.348, 3.117], [-8.311, -1.348, 3.117], [-4.156, -1.348, 3.117], [-4.156, 4.554, 3.117], [-2.078, 2.951, 3.117], [-10.389, -2.951, 3.117], [-10.389, 2.951, 3.117], [-6.233, 2.951, 3.117], [-12.467, 0.0, 5.194], [-2.078, 1.348, 5.194], [-8.311, 0.0, 5.194], [-10.389, -4.554, 5.194], [-4.156, 0.0, 5.194], [-10.389, 1.348, 5.194], [0.0, 0.0, 5.194], [-6.233, 1.348, 5.194], [-4.185, -1.349, 7.236], [-12.456, -1.38, 7.244], [-8.322, -1.368, 7.248], [-4.171, 4.551, 7.254], [-2.086, 2.954, 7.283], [-10.405, 2.936, 7.288], [-6.259, 2.963, 7.271], [-10.378, -2.997, 7.339], [-4.183, 0.057, 9.252], [-4.166, 5.92, 9.309], [-8.313, -0.03, 9.318], [-12.459, -0.074, 9.33], [-10.39, 1.288, 9.335], [-2.095, 1.369, 9.374], [-6.275, 1.366, 9.353], [-10.368, -4.606, 9.441], [-4.248, -1.293, 11.26], [-8.4, -1.446, 11.308], [-12.391, -1.511, 11.337], [-4.2, 4.576, 11.347], [-10.426, 2.878, 11.403], [-6.307, 3.018, 11.386], [-2.125, 2.943, 11.506], [-10.369, -3.252, 11.755], [-4.008, 0.01, 13.393], [-12.417, -0.219, 13.441], [-4.429, 5.823, 13.487], [-7.605, -1.408, 13.649], [-10.954, 1.859, 13.847], [-2.147, 1.651, 13.886], [-14.665, 0.951, 14.156], [-6.494, 2.599, 13.972], [-8.949, 3.684, 14.609], [-9.577, -2.6, 14.647], [-12.348, -2.714, 14.709], [-6.163, 0.254, 14.881], [-14.751, -1.69, 14.718], [-8.658, 1.084, 14.946], [-6.25, 4.892, 15.22], [-10.688, -0.432, 15.556], [-4.376, 2.71, 15.614], [-12.505, 1.79, 16.328], [-8.0, 3.563, 16.976], [-14.664, 0.453, 16.834], [-6.302, -1.462, 17.305], [-12.747, -4.388, 17.534], [-5.423, 1.081, 17.37], [-11.947, -1.91, 17.29], [-8.926, -1.651, 17.256], [-2.672, 1.073, 16.806], [-8.046, 0.841, 17.562], [-14.583, -2.158, 17.39], [-10.377, 1.802, 17.645], [-4.559, 4.77, 17.332], [-12.679, 0.18, 18.689], [-6.232, 3.179, 18.786], [-3.82, -0.396, 18.834], [-10.26, -3.397, 18.824], [-6.053, -2.048, 19.806], [-12.072, -5.041, 20.018], [-8.452, -1.086, 20.031], [-2.018, 1.923, 20.049], [-7.597, 1.466, 20.238], [-13.832, -1.379, 20.416], [-11.054, -1.289, 20.119], [-4.602, 1.672, 20.245], [-10.196, 1.21, 20.213], [-3.819, 4.16, 20.007], [-8.404, -3.749, 20.61], [-1.924, -0.668, 20.596], [-14.504, 0.682, 22.001], [-8.307, 3.636, 21.54], [-5.996, -0.041, 21.647], [-12.203, -3.006, 21.784], [-7.921, -1.571, 22.613], [-1.699, 1.545, 22.849], [-10.281, -0.484, 22.681], [-4.021, 2.537, 23.017], [-9.406, 2.009, 23.38], [-3.2, 4.906, 23.739]]}}, {"contact_face": "(111)", "contact_strains_percent": [3.4, -6.4], "area_angstrom2": 49.0, "formula": "Al12As26Au18Ga20In14", "electron_barrier_eV": 0.68, "hole_barrier_eV": 0.68, "interface_energy_J_per_m2": 0.56, "k_mesh": [4, 4, 1], "largest_force_eV_per_angstrom": 0.072, "relaxation_settled": true, "thickest_mixed_layer_angstrom": 0.0, "contact_atoms": 38, "contact_atoms_over_3.6_angstrom_from_the_semiconductors": 25, "structure_from_the_learned_potential": {"lattice_angstrom": [[4.156, 5.901, 0.0], [-4.156, 5.901, 0.0], [-1.985, -0.841, 41.744]], "species": ["Au", "Ga", "Au", "Ga", "Ga", "Au", "Au", "Au", "Ga", "Ga", "In", "In", "As", "As", "As", "Al", "As", "Al", "As", "As", "In", "In", "Al", "Al", "As", "As", "As", "As", "In", "In", "Al", "As", "Al", "As", "As", "As", "In", "In", "Al", "As", "Al", "As", "As", "As", "In", "In", "Al", "As", "Al", "As", "As", "As", "In", "In", "Al", "Al", "As", "As", "As", "As", "In", "In", "Ga", "Ga", "Ga", "Au", "Au", "Ga", "Au", "Au", "Ga", "Au", "Ga", "Ga", "Au", "Ga", "Au", "Au", "Ga", "Au", "Ga", "Ga", "Au", "Ga", "Au", "Au", "Ga", "Au", "Ga", "Ga"], "cartesian_positions_angstrom": [[-0.501, 7.119, -18.945], [-0.474, 9.778, -18.601], [1.872, 4.834, -16.851], [0.253, 2.727, -16.833], [-2.258, 4.153, -16.751], [-0.344, 8.702, -16.25], [-2.219, 6.674, -16.135], [2.23, 7.573, -15.865], [0.139, 6.048, -15.393], [3.895, 5.658, -15.414], [-2.087, 8.605, -13.829], [2.097, 8.926, -13.497], [0.109, 4.515, -13.436], [-0.101, 10.352, -13.298], [-2.077, 7.202, -11.553], [0.025, 5.885, -11.39], [2.087, 7.264, -11.448], [-0.01, 11.805, -11.333], [0.021, 4.548, -9.329], [-0.008, 10.446, -9.297], [-2.071, 8.822, -9.438], [2.083, 8.869, -9.353], [0.003, 5.906, -7.262], [0.002, 11.814, -7.249], [-2.074, 7.257, -7.306], [2.08, 7.255, -7.28], [0.0, 10.455, -5.194], [0.0, 4.554, -5.194], [2.078, 2.951, -5.194], [2.078, 8.852, -5.194], [4.156, 5.901, -3.117], [-2.078, 7.249, -3.117], [0.0, 5.901, -3.117], [2.078, 7.249, -3.117], [0.0, 10.455, -1.039], [0.0, 4.554, -1.039], [2.078, 2.951, -1.039], [2.078, 8.852, -1.039], [4.156, 5.901, 1.039], [-2.078, 7.249, 1.039], [0.0, 5.901, 1.039], [2.078, 7.249, 1.039], [0.0, 10.455, 3.117], [0.0, 4.554, 3.117], [2.078, 2.951, 3.117], [2.078, 8.852, 3.117], [4.156, 5.901, 5.194], [-2.078, 7.249, 5.194], [0.0, 5.901, 5.194], [2.078, 7.249, 5.194], [-0.011, 4.525, 7.218], [0.002, 10.443, 7.27], [-2.079, 8.841, 7.292], [2.068, 8.817, 7.324], [-0.03, 5.895, 9.236], [0.008, 11.785, 9.337], [-2.089, 7.247, 9.389], [2.066, 7.205, 9.44], [-0.062, 4.46, 11.203], [0.049, 10.391, 11.371], [-2.086, 8.837, 11.512], [2.053, 8.689, 11.654], [0.121, 5.943, 13.146], [-0.308, 11.338, 13.622], [-1.604, 7.697, 13.918], [2.111, 7.325, 14.057], [1.652, 4.295, 14.478], [-1.006, 3.712, 14.505], [-2.544, 5.736, 15.292], [0.111, 9.122, 15.376], [-0.049, 1.685, 16.234], [-0.044, 4.447, 16.873], [-0.867, 7.064, 16.784], [2.527, 4.27, 17.012], [1.69, 6.92, 17.048], [1.712, 9.564, 17.418], [0.081, 11.635, 18.201], [-2.578, 8.199, 18.463], [-0.074, 4.412, 19.435], [-0.014, 7.063, 19.568], [-0.944, 9.675, 19.862], [2.56, 6.944, 19.753], [1.634, 9.5, 20.024], [-2.41, 6.238, 20.224], [0.034, 2.461, 21.183], [1.585, 5.06, 21.443], [-0.022, 6.953, 22.308], [0.014, 9.593, 22.458], [3.218, 6.41, 22.854], [-1.577, 3.82, 22.773]]}, "structure_relaxed_in_r2scan": {"lattice_angstrom": [[4.156, 5.901, 0.0], [-4.156, 5.901, 0.0], [-1.964, -0.824, 41.886]], "species": ["Au", "Ga", "Au", "Ga", "Ga", "Au", "Au", "Au", "Ga", "Ga", "In", "In", "As", "As", "As", "Al", "As", "Al", "As", "As", "In", "In", "Al", "Al", "As", "As", "As", "As", "In", "In", "Al", "As", "Al", "As", "As", "As", "In", "In", "Al", "As", "Al", "As", "As", "As", "In", "In", "Al", "As", "Al", "As", "As", "As", "In", "In", "Al", "Al", "As", "As", "As", "As", "In", "In", "Ga", "Ga", "Ga", "Au", "Au", "Ga", "Au", "Au", "Ga", "Au", "Ga", "Ga", "Au", "Ga", "Au", "Au", "Ga", "Au", "Ga", "Ga", "Au", "Ga", "Au", "Au", "Ga", "Au", "Ga", "Ga"], "cartesian_positions_angstrom": [[-0.517, 7.057, -19.077], [-0.443, 9.676, -18.681], [1.889, 4.794, -16.872], [0.266, 2.686, -16.847], [-2.253, 4.217, -16.777], [-0.326, 8.7, -16.291], [-2.216, 6.712, -15.99], [2.24, 7.604, -15.83], [0.182, 6.053, -15.4], [3.885, 5.666, -15.39], [-2.102, 8.605, -13.817], [2.085, 8.953, -13.477], [0.104, 4.528, -13.421], [-0.129, 10.349, -13.277], [-2.079, 7.205, -11.525], [0.024, 5.888, -11.38], [2.078, 7.279, -11.432], [-0.023, 11.817, -11.324], [0.017, 4.55, -9.32], [-0.015, 10.448, -9.293], [-2.076, 8.823, -9.432], [2.078, 8.873, -9.35], [0.004, 5.907, -7.26], [-0.0, 11.813, -7.248], [-2.076, 7.261, -7.301], [2.079, 7.261, -7.275], [0.0, 10.455, -5.194], [0.0, 4.554, -5.194], [2.078, 2.951, -5.194], [2.078, 8.852, -5.194], [4.156, 5.901, -3.117], [-2.078, 7.249, -3.117], [0.0, 5.901, -3.117], [2.078, 7.249, -3.117], [0.0, 10.455, -1.039], [0.0, 4.554, -1.039], [2.078, 2.951, -1.039], [2.078, 8.852, -1.039], [4.156, 5.901, 1.039], [-2.078, 7.249, 1.039], [0.0, 5.901, 1.039], [2.078, 7.249, 1.039], [0.0, 10.455, 3.117], [0.0, 4.554, 3.117], [2.078, 2.951, 3.117], [2.078, 8.852, 3.117], [4.156, 5.901, 5.194], [-2.078, 7.249, 5.194], [0.0, 5.901, 5.194], [2.078, 7.249, 5.194], [-0.01, 4.526, 7.2], [0.001, 10.442, 7.265], [-2.081, 8.841, 7.292], [2.072, 8.82, 7.316], [-0.026, 5.904, 9.21], [0.004, 11.788, 9.33], [-2.092, 7.248, 9.378], [2.07, 7.216, 9.411], [-0.055, 4.465, 11.15], [0.041, 10.38, 11.354], [-2.101, 8.831, 11.517], [2.062, 8.686, 11.636], [0.184, 5.908, 13.118], [-0.321, 11.315, 13.598], [-1.582, 7.61, 13.901], [2.146, 7.33, 14.038], [1.675, 4.212, 14.464], [-0.951, 3.743, 14.447], [-2.599, 5.698, 15.32], [0.109, 9.081, 15.358], [-0.074, 1.736, 16.215], [-0.024, 4.452, 16.9], [-0.904, 7.037, 16.783], [2.534, 4.325, 16.992], [1.679, 6.965, 17.039], [1.718, 9.612, 17.381], [0.047, 11.694, 18.222], [-2.581, 8.226, 18.467], [-0.078, 4.412, 19.49], [-0.034, 7.034, 19.536], [-0.952, 9.707, 19.888], [2.536, 6.931, 19.838], [1.612, 9.458, 19.978], [-2.423, 6.21, 20.223], [0.026, 2.481, 21.245], [1.591, 5.036, 21.583], [-0.015, 6.94, 22.347], [0.051, 9.541, 22.51], [3.229, 6.44, 22.941], [-1.56, 3.827, 22.872]]}}, {"contact_face": "(102)", "contact_strains_percent": [3.6, -5.7], "area_angstrom2": 98.1, "formula": "Al24As52Au33Ga32In28", "electron_barrier_eV": 0.73, "hole_barrier_eV": 0.63, "interface_energy_J_per_m2": 0.56, "k_mesh": [4, 2, 1], "largest_force_eV_per_angstrom": 0.042, "relaxation_settled": true, "thickest_mixed_layer_angstrom": 0.0, "contact_atoms": 65, "contact_atoms_over_3.6_angstrom_from_the_semiconductors": 42, "structure_from_the_learned_potential": {"lattice_angstrom": [[4.156, 5.901, 0.0], [-12.467, 5.901, 0.0], [-5.012, 3.941, 39.741]], "species": ["Au", "Au", "Ga", "Ga", "Au", "Au", "Au", "Ga", "Ga", "Ga", "Au", "Au", "Au", "Au", "Ga", "Ga", "Ga", "Au", "In", "In", "In", "In", "As", "As", "As", "As", "As", "As", "Al", "As", "Al", "As", "Al", "Al", "As", "As", "As", "As", "In", "In", "In", "In", "Al", "Al", "Al", "Al", "As", "As", "As", "As", "As", "As", "As", "As", "In", "In", "In", "In", "Al", "As", "Al", "As", "Al", "As", "Al", "As", "As", "As", "As", "As", "In", "In", "In", "In", "Al", "As", "Al", "As", "Al", "As", "Al", "As", "As", "As", "As", "As", "In", "In", "In", "In", "Al", "As", "Al", "As", "Al", "As", "Al", "As", "As", "As", "As", "As", "In", "In", "In", "In", "Al", "Al", "Al", "Al", "As", "As", "As", "As", "As", "As", "As", "In", "As", "In", "In", "In", "Ga", "Ga", "Au", "Au", "Ga", "Au", "Au", "Ga", "Au", "Au", "Ga", "Ga", "Ga", "Au", "Ga", "Au", "Au", "Au", "Au", "Ga", "Ga", "Au", "Au", "Ga", "Ga", "Ga", "Ga", "Au", "Au", "Ga", "Ga", "Au", "Au", "Au", "Au", "Ga", "Ga", "Au", "Au", "Ga", "Ga", "Ga", "Ga", "Au", "Au", "Ga", "Ga"], "cartesian_positions_angstrom": [[-8.188, 5.856, -18.312], [0.216, 5.838, -17.832], [-0.512, 2.357, -16.813], [-4.741, 8.685, -17.157], [-2.23, 4.239, -16.995], [-6.151, 10.762, -16.798], [-8.034, 8.764, -16.472], [2.122, 4.264, -16.861], [-6.227, 4.721, -16.869], [-3.91, 2.345, -16.59], [-2.369, 8.173, -16.311], [-10.607, 7.685, -16.051], [-5.961, 6.925, -15.693], [2.005, 6.591, -15.574], [-3.616, 5.876, -15.49], [-8.076, 11.689, -15.291], [-8.49, 6.212, -15.47], [-0.91, 6.188, -15.133], [-6.141, 8.764, -13.686], [-2.043, 2.697, -13.64], [-10.428, 8.899, -13.594], [-2.018, 8.903, -13.659], [-4.012, 4.485, -13.441], [-0.102, 4.524, -13.45], [-8.302, 4.628, -13.526], [-8.228, 10.341, -13.269], [-2.081, 7.295, -11.528], [-10.396, 7.273, -11.489], [-4.117, 5.884, -11.408], [-6.189, 7.236, -11.505], [-0.049, 5.856, -11.384], [-2.093, 1.262, -11.426], [-8.295, 11.796, -11.301], [-8.303, 5.933, -11.427], [-4.14, 4.554, -9.335], [-8.283, 10.428, -9.278], [-0.026, 4.54, -9.31], [-8.309, 4.578, -9.362], [-2.08, 8.871, -9.406], [-2.09, 2.922, -9.375], [-10.392, 8.868, -9.376], [-6.202, 8.834, -9.396], [-4.147, 5.907, -7.265], [-8.305, 11.813, -7.244], [-0.012, 5.907, -7.257], [-8.308, 5.907, -7.27], [-2.079, 7.27, -7.301], [-10.385, 7.258, -7.288], [-6.225, 7.25, -7.288], [-2.082, 1.34, -7.273], [-8.311, 4.554, -5.194], [-4.156, 4.554, -5.194], [-8.311, 10.455, -5.194], [0.0, 4.554, -5.194], [-6.233, 8.852, -5.194], [-6.233, 2.951, -5.194], [2.078, 2.951, -5.194], [-2.078, 2.951, -5.194], [-8.311, 5.901, -3.117], [-6.233, 7.249, -3.117], [-4.156, 5.901, -3.117], [-2.078, 7.249, -3.117], [4.156, 5.901, -3.117], [-10.389, 7.249, -3.117], [0.0, 5.901, -3.117], [-2.078, 1.348, -3.117], [-8.311, 4.554, -1.039], [-4.156, 4.554, -1.039], [-8.311, 10.455, -1.039], [0.0, 4.554, -1.039], [-6.233, 8.852, -1.039], [-6.233, 2.951, -1.039], [2.078, 2.951, -1.039], [-2.078, 2.951, -1.039], [-8.311, 5.901, 1.039], [-6.233, 7.249, 1.039], [-4.156, 5.901, 1.039], [-2.078, 7.249, 1.039], [4.156, 5.901, 1.039], [-10.389, 7.249, 1.039], [0.0, 5.901, 1.039], [-2.078, 1.348, 1.039], [-8.311, 4.554, 3.117], [-4.156, 4.554, 3.117], [-8.311, 10.455, 3.117], [0.0, 4.554, 3.117], [-6.233, 8.852, 3.117], [-6.233, 2.951, 3.117], [2.078, 2.951, 3.117], [-2.078, 2.951, 3.117], [-8.311, 5.901, 5.194], [-6.233, 7.249, 5.194], [-4.156, 5.901, 5.194], [-2.078, 7.249, 5.194], [4.156, 5.901, 5.194], [-10.389, 7.249, 5.194], [0.0, 5.901, 5.194], [-2.078, 1.348, 5.194], [-8.308, 4.509, 7.218], [-0.001, 4.533, 7.229], [-8.297, 10.425, 7.232], [-4.171, 4.581, 7.31], [-2.104, 2.961, 7.285], [-10.381, 8.843, 7.279], [-2.066, 8.831, 7.308], [-6.232, 8.804, 7.332], [-8.294, 5.838, 9.268], [-0.018, 5.89, 9.267], [-8.305, 11.789, 9.271], [-4.155, 5.937, 9.4], [-10.368, 7.193, 9.331], [-2.077, 1.317, 9.352], [-2.069, 7.265, 9.434], [-6.264, 7.244, 9.486], [0.051, 4.482, 11.258], [-8.316, 4.394, 11.259], [-8.323, 10.526, 11.354], [-2.05, 2.871, 11.464], [-4.151, 4.495, 11.431], [-10.306, 8.799, 11.389], [-2.033, 8.722, 11.679], [-6.344, 8.793, 11.677], [-8.594, 5.988, 13.054], [0.149, 6.045, 13.184], [3.086, 5.804, 13.356], [-2.087, 7.104, 13.797], [-3.45, 4.694, 13.799], [-9.994, 7.876, 13.889], [-2.624, 2.167, 14.089], [-4.386, 7.944, 14.548], [-6.896, 7.681, 14.151], [-5.166, 10.304, 14.992], [-7.794, 10.136, 14.717], [1.67, 4.338, 14.931], [-0.015, 2.071, 14.355], [-0.964, 4.495, 15.008], [-6.781, 5.119, 14.934], [-4.983, 3.431, 15.47], [-3.321, 6.041, 16.074], [-11.145, 6.344, 16.14], [-9.125, 8.657, 16.477], [-5.684, 10.547, 17.576], [-7.052, 7.129, 16.88], [-1.12, 1.842, 16.83], [0.963, 5.011, 17.361], [-3.639, 1.702, 16.852], [-1.673, 4.621, 17.573], [-2.149, 7.965, 17.376], [-4.739, 5.138, 17.95], [-4.795, 8.014, 17.708], [-7.208, 4.517, 17.546], [3.591, 5.172, 17.642], [1.203, 2.442, 17.933], [-7.396, 9.133, 18.855], [-9.017, 6.785, 18.812], [-3.145, 3.49, 19.359], [-0.626, 6.716, 19.174], [-1.234, 1.891, 19.489], [1.079, 4.896, 20.001], [-5.049, 5.325, 20.559], [-3.01, 8.25, 20.032], [-7.538, 5.102, 20.134], [-5.677, 7.85, 20.327], [-10.521, 5.222, 20.415], [-8.942, 8.785, 20.94], [3.49, 5.461, 20.428], [1.216, 1.856, 20.469], [-4.785, 2.584, 21.15], [-2.477, 5.732, 20.86]]}, "structure_relaxed_in_r2scan": {"lattice_angstrom": [[4.156, 5.901, 0.0], [-12.467, 5.901, 0.0], [-5.016, 3.91, 39.821]], "species": ["Au", "Au", "Ga", "Ga", "Au", "Au", "Au", "Ga", "Ga", "Ga", "Au", "Au", "Au", "Au", "Ga", "Ga", "Ga", "Au", "In", "In", "In", "In", "As", "As", "As", "As", "As", "As", "Al", "As", "Al", "As", "Al", "Al", "As", "As", "As", "As", "In", "In", "In", "In", "Al", "Al", "Al", "Al", "As", "As", "As", "As", "As", "As", "As", "As", "In", "In", "In", "In", "Al", "As", "Al", "As", "Al", "As", "Al", "As", "As", "As", "As", "As", "In", "In", "In", "In", "Al", "As", "Al", "As", "Al", "As", "Al", "As", "As", "As", "As", "As", "In", "In", "In", "In", "Al", "As", "Al", "As", "Al", "As", "Al", "As", "As", "As", "As", "As", "In", "In", "In", "In", "Al", "Al", "Al", "Al", "As", "As", "As", "As", "As", "As", "As", "In", "As", "In", "In", "In", "Ga", "Ga", "Au", "Au", "Ga", "Au", "Au", "Ga", "Au", "Au", "Ga", "Ga", "Ga", "Au", "Ga", "Au", "Au", "Au", "Au", "Ga", "Ga", "Au", "Au", "Ga", "Ga", "Ga", "Ga", "Au", "Au", "Ga", "Ga", "Au", "Au", "Au", "Au", "Ga", "Ga", "Au", "Au", "Ga", "Ga", "Ga", "Ga", "Au", "Au", "Ga", "Ga"], "cartesian_positions_angstrom": [[-8.103, 5.894, -18.169], [0.175, 5.952, -17.931], [-0.518, 2.411, -16.744], [-4.711, 8.659, -17.096], [-2.256, 4.263, -17.125], [-6.155, 10.734, -16.828], [-7.995, 8.708, -16.527], [2.107, 4.309, -16.886], [-6.084, 4.612, -16.883], [-3.911, 2.344, -16.556], [-2.352, 8.062, -16.219], [-10.616, 7.708, -16.057], [-5.94, 6.862, -15.658], [1.999, 6.617, -15.582], [-3.581, 5.818, -15.464], [-8.104, 11.66, -15.347], [-8.501, 6.232, -15.496], [-0.788, 5.974, -15.238], [-6.156, 8.755, -13.691], [-2.078, 2.649, -13.61], [-10.421, 8.901, -13.596], [-2.085, 8.995, -13.636], [-4.021, 4.466, -13.408], [-0.129, 4.45, -13.391], [-8.36, 4.676, -13.522], [-8.226, 10.343, -13.29], [-2.085, 7.308, -11.55], [-10.402, 7.288, -11.478], [-4.123, 5.895, -11.403], [-6.194, 7.245, -11.489], [-0.058, 5.855, -11.387], [-2.099, 1.238, -11.393], [-8.285, 11.786, -11.314], [-8.315, 5.956, -11.409], [-4.14, 4.556, -9.336], [-8.288, 10.43, -9.28], [-0.035, 4.542, -9.308], [-8.306, 4.575, -9.359], [-2.076, 8.868, -9.419], [-2.093, 2.92, -9.371], [-10.4, 8.875, -9.379], [-6.206, 8.841, -9.392], [-4.15, 5.908, -7.265], [-8.306, 11.813, -7.247], [-0.015, 5.909, -7.256], [-8.309, 5.911, -7.271], [-2.081, 7.279, -7.307], [-10.388, 7.266, -7.29], [-6.225, 7.257, -7.289], [-2.084, 1.344, -7.272], [-8.311, 4.554, -5.194], [-4.156, 4.554, -5.194], [-8.311, 10.455, -5.194], [0.0, 4.554, -5.194], [-6.233, 8.852, -5.194], [-6.233, 2.951, -5.194], [2.078, 2.951, -5.194], [-2.078, 2.951, -5.194], [-8.311, 5.901, -3.117], [-6.233, 7.249, -3.117], [-4.156, 5.901, -3.117], [-2.078, 7.249, -3.117], [4.156, 5.901, -3.117], [-10.389, 7.249, -3.117], [0.0, 5.901, -3.117], [-2.078, 1.348, -3.117], [-8.311, 4.554, -1.039], [-4.156, 4.554, -1.039], [-8.311, 10.455, -1.039], [0.0, 4.554, -1.039], [-6.233, 8.852, -1.039], [-6.233, 2.951, -1.039], [2.078, 2.951, -1.039], [-2.078, 2.951, -1.039], [-8.311, 5.901, 1.039], [-6.233, 7.249, 1.039], [-4.156, 5.901, 1.039], [-2.078, 7.249, 1.039], [4.156, 5.901, 1.039], [-10.389, 7.249, 1.039], [0.0, 5.901, 1.039], [-2.078, 1.348, 1.039], [-8.311, 4.554, 3.117], [-4.156, 4.554, 3.117], [-8.311, 10.455, 3.117], [0.0, 4.554, 3.117], [-6.233, 8.852, 3.117], [-6.233, 2.951, 3.117], [2.078, 2.951, 3.117], [-2.078, 2.951, 3.117], [-8.311, 5.901, 5.194], [-6.233, 7.249, 5.194], [-4.156, 5.901, 5.194], [-2.078, 7.249, 5.194], [4.156, 5.901, 5.194], [-10.389, 7.249, 5.194], [0.0, 5.901, 5.194], [-2.078, 1.348, 5.194], [-8.301, 4.506, 7.216], [0.013, 4.528, 7.222], [-8.292, 10.427, 7.248], [-4.157, 4.572, 7.302], [-2.088, 2.958, 7.28], [-10.372, 8.837, 7.282], [-2.058, 8.832, 7.298], [-6.227, 8.803, 7.331], [-8.291, 5.833, 9.269], [-0.006, 5.896, 9.252], [-8.3, 11.783, 9.302], [-4.135, 5.924, 9.395], [-10.362, 7.185, 9.322], [-2.066, 1.32, 9.345], [-2.058, 7.266, 9.404], [-6.246, 7.23, 9.463], [0.089, 4.475, 11.224], [-8.296, 4.394, 11.261], [-8.3, 10.5, 11.387], [-2.042, 2.929, 11.412], [-4.149, 4.528, 11.472], [-10.281, 8.776, 11.392], [-2.006, 8.7, 11.657], [-6.31, 8.76, 11.67], [-8.524, 5.915, 13.117], [0.187, 5.972, 13.189], [3.153, 5.807, 13.414], [-2.095, 7.008, 13.716], [-3.46, 4.688, 13.859], [-9.984, 7.819, 13.879], [-2.622, 2.128, 14.024], [-4.33, 8.019, 14.381], [-6.838, 7.635, 14.152], [-5.116, 10.325, 15.097], [-7.749, 10.068, 14.661], [1.675, 4.332, 14.943], [-0.021, 2.131, 14.317], [-0.988, 4.489, 15.008], [-6.698, 5.065, 14.937], [-4.969, 3.27, 15.342], [-3.357, 6.168, 16.084], [-11.259, 6.299, 16.05], [-9.087, 8.681, 16.423], [-5.749, 10.64, 17.631], [-7.008, 7.176, 16.873], [-1.068, 1.987, 16.916], [0.864, 4.965, 17.388], [-3.588, 1.649, 16.817], [-1.832, 4.598, 17.528], [-2.174, 8.14, 17.364], [-4.843, 5.321, 18.012], [-4.79, 8.076, 17.838], [-7.292, 4.626, 17.575], [3.497, 5.231, 17.652], [1.313, 2.398, 17.887], [-7.428, 9.213, 18.9], [-8.977, 6.862, 18.863], [-3.374, 3.435, 19.236], [-0.767, 6.673, 19.057], [-1.354, 2.005, 19.644], [1.004, 4.883, 20.035], [-5.002, 5.337, 20.704], [-3.013, 8.163, 20.183], [-7.485, 5.039, 20.161], [-5.726, 7.848, 20.414], [-10.554, 5.313, 20.405], [-9.004, 8.837, 20.951], [3.419, 5.529, 20.457], [1.167, 1.92, 20.437], [-4.767, 2.477, 21.187], [-2.417, 5.575, 20.845]]}}, {"contact_face": "(010)", "contact_strains_percent": [-1.8, -4.7], "area_angstrom2": 73.6, "formula": "Al18As39Au28Ga27In20", "electron_barrier_eV": 0.7, "hole_barrier_eV": 0.66, "interface_energy_J_per_m2": 0.72, "k_mesh": [4, 2, 1], "largest_force_eV_per_angstrom": 0.063, "relaxation_settled": true, "thickest_mixed_layer_angstrom": 0.0, "contact_atoms": 55, "contact_atoms_over_3.6_angstrom_from_the_semiconductors": 41, "structure_from_the_learned_potential": {"lattice_angstrom": [[0.0, 5.901, 0.0], [-12.467, 0.0, 0.0], [3.827, 2.915, 40.878]], "species": ["Ga", "Au", "Ga", "Ga", "Au", "Ga", "Au", "Au", "Au", "Au", "Ga", "Au", "Ga", "Ga", "Au", "In", "Ga", "As", "As", "As", "In", "As", "Al", "Al", "As", "Al", "As", "As", "As", "As", "In", "In", "In", "Al", "Al", "Al", "As", "As", "As", "As", "As", "As", "In", "In", "In", "Al", "As", "Al", "As", "Al", "As", "As", "As", "As", "In", "In", "In", "Al", "As", "Al", "As", "Al", "As", "As", "As", "As", "In", "In", "In", "Al", "As", "Al", "As", "Al", "As", "As", "As", "As", "In", "In", "In", "Al", "Al", "Al", "As", "As", "As", "In", "As", "As", "As", "In", "In", "Au", "Au", "Ga", "Ga", "Ga", "Au", "Au", "Au", "Ga", "Au", "Au", "Ga", "Ga", "Ga", "Au", "Au", "Au", "Ga", "Ga", "Ga", "Ga", "Au", "Au", "Au", "Au", "Ga", "Ga", "Ga", "Ga", "Au", "Au", "Au", "Au", "Ga", "Ga", "Ga", "Ga", "Au", "Au"], "cartesian_positions_angstrom": [[-12.538, 0.988, -17.726], [-10.774, 2.952, -17.745], [-8.408, 4.01, -17.568], [-6.207, 0.835, -17.594], [-3.716, 5.871, -17.574], [-2.025, 3.937, -17.634], [-4.416, 2.865, -17.543], [-10.128, 5.892, -17.414], [-6.889, 2.71, -15.996], [-0.543, 2.872, -15.943], [-5.201, 4.722, -15.729], [-7.632, 5.789, -15.645], [-2.44, 0.993, -15.622], [-9.467, 1.808, -15.63], [-0.077, 5.765, -15.487], [-2.105, 2.863, -13.562], [-10.284, 2.98, -13.547], [-4.167, 4.502, -13.462], [-8.41, 4.62, -13.438], [-12.333, 4.381, -13.405], [-6.364, 2.976, -13.299], [-10.384, 1.448, -11.56], [-12.409, 5.9, -11.434], [-4.134, 5.872, -11.411], [-2.056, 1.295, -11.456], [-8.375, 5.911, -11.372], [-6.239, 1.263, -11.382], [-12.449, 4.576, -9.344], [-4.14, 4.525, -9.342], [-8.328, 4.549, -9.318], [-10.401, 2.943, -9.388], [-2.043, 2.94, -9.384], [-6.239, 2.953, -9.341], [-4.147, 5.899, -7.274], [-8.317, 5.905, -7.259], [-12.463, 5.906, -7.263], [-10.39, 1.357, -7.291], [-2.071, 1.353, -7.285], [-6.231, 1.341, -7.27], [-8.311, 4.554, -5.194], [-4.156, 4.554, -5.194], [0.0, 4.554, -5.194], [-10.389, 2.951, -5.194], [-6.233, 2.951, -5.194], [-2.078, 2.951, -5.194], [-8.311, 0.0, -3.117], [-10.389, 1.348, -3.117], [-4.156, 0.0, -3.117], [-6.233, 1.348, -3.117], [0.0, 0.0, -3.117], [-2.078, 1.348, -3.117], [-8.311, 4.554, -1.039], [-4.156, 4.554, -1.039], [0.0, 4.554, -1.039], [-10.389, 2.951, -1.039], [-6.233, 2.951, -1.039], [-2.078, 2.951, -1.039], [-8.311, 0.0, 1.039], [-10.389, 1.348, 1.039], [-4.156, 0.0, 1.039], [-6.233, 1.348, 1.039], [0.0, 0.0, 1.039], [-2.078, 1.348, 1.039], [-8.311, 4.554, 3.117], [-4.156, 4.554, 3.117], [0.0, 4.554, 3.117], [-10.389, 2.951, 3.117], [-6.233, 2.951, 3.117], [-2.078, 2.951, 3.117], [-8.311, 0.0, 5.194], [-10.389, 1.348, 5.194], [-4.156, 0.0, 5.194], [-6.233, 1.348, 5.194], [0.0, 0.0, 5.194], [-2.078, 1.348, 5.194], [-4.17, 4.547, 7.25], [-8.297, 4.547, 7.264], [-12.472, 4.542, 7.265], [-10.386, 2.954, 7.275], [-2.091, 2.945, 7.289], [-6.232, 2.928, 7.303], [-4.202, 5.896, 9.307], [-8.27, 5.906, 9.329], [-0.026, 5.899, 9.328], [-10.384, 1.29, 9.328], [-2.107, 1.305, 9.353], [-6.234, 1.395, 9.444], [-10.268, 3.016, 11.248], [-4.142, 4.481, 11.338], [0.0, 4.486, 11.345], [-8.298, 4.724, 11.464], [-2.049, 2.846, 11.476], [-6.294, 2.943, 11.636], [-3.991, 5.796, 13.469], [-9.268, 5.748, 13.675], [-11.709, 4.706, 13.694], [-7.485, 1.767, 13.76], [-1.772, 1.328, 13.708], [-4.012, 2.857, 13.861], [-10.02, 2.689, 13.987], [-0.111, 2.824, 15.422], [-2.54, 3.974, 15.556], [-6.827, 5.879, 15.588], [-0.736, 5.809, 15.565], [-10.729, 0.809, 15.586], [-8.538, 3.993, 15.59], [-4.411, 0.972, 15.68], [-6.167, 2.938, 15.802], [-10.079, 2.748, 17.354], [-3.807, 2.783, 17.62], [-11.84, 4.682, 17.479], [-5.5, 4.775, 17.562], [-1.338, 1.82, 17.476], [-7.613, 1.715, 17.566], [-9.327, 5.674, 17.571], [-3.001, 5.731, 17.554], [-0.722, 5.861, 19.452], [-6.945, 5.795, 19.455], [-8.674, 3.811, 19.372], [-2.404, 3.91, 19.49], [-10.73, 0.957, 19.39], [-4.437, 0.866, 19.491], [-12.402, 2.908, 19.404], [-6.164, 2.842, 19.456], [-10.098, 2.767, 21.302], [-3.809, 2.717, 21.336], [-11.775, 4.743, 21.352], [-5.533, 4.641, 21.364], [-1.294, 1.742, 21.38], [-7.573, 1.822, 21.382], [-9.293, 5.736, 21.24], [-3.073, 5.693, 21.488]]}, "structure_relaxed_in_r2scan": {"lattice_angstrom": [[0.0, 5.901, 0.0], [-12.467, 0.0, 0.0], [3.785, 2.945, 40.876]], "species": ["Ga", "Au", "Ga", "Ga", "Au", "Ga", "Au", "Au", "Au", "Au", "Ga", "Au", "Ga", "Ga", "Au", "In", "Ga", "As", "As", "As", "In", "As", "Al", "Al", "As", "Al", "As", "As", "As", "As", "In", "In", "In", "Al", "Al", "Al", "As", "As", "As", "As", "As", "As", "In", "In", "In", "Al", "As", "Al", "As", "Al", "As", "As", "As", "As", "In", "In", "In", "Al", "As", "Al", "As", "Al", "As", "As", "As", "As", "In", "In", "In", "Al", "As", "Al", "As", "Al", "As", "As", "As", "As", "In", "In", "In", "Al", "Al", "Al", "As", "As", "As", "In", "As", "As", "As", "In", "In", "Au", "Au", "Ga", "Ga", "Ga", "Au", "Au", "Au", "Ga", "Au", "Au", "Ga", "Ga", "Ga", "Au", "Au", "Au", "Ga", "Ga", "Ga", "Ga", "Au", "Au", "Au", "Au", "Ga", "Ga", "Ga", "Ga", "Au", "Au", "Au", "Au", "Ga", "Ga", "Ga", "Ga", "Au", "Au"], "cartesian_positions_angstrom": [[-12.506, 0.968, -17.722], [-10.752, 2.938, -17.723], [-8.365, 4.004, -17.55], [-6.213, 0.81, -17.614], [-3.732, 5.848, -17.54], [-2.005, 3.926, -17.691], [-4.398, 2.859, -17.53], [-10.07, 5.916, -17.535], [-6.859, 2.672, -15.985], [-0.531, 2.862, -15.944], [-5.2, 4.696, -15.713], [-7.63, 5.766, -15.649], [-2.462, 1.036, -15.632], [-9.416, 1.827, -15.651], [-0.147, 5.717, -15.497], [-2.137, 2.878, -13.554], [-10.286, 2.992, -13.577], [-4.195, 4.52, -13.442], [-8.425, 4.637, -13.419], [-12.355, 4.366, -13.396], [-6.384, 2.979, -13.295], [-10.393, 1.468, -11.571], [-12.413, 5.911, -11.44], [-4.144, 5.883, -11.393], [-2.059, 1.305, -11.451], [-8.392, 5.922, -11.362], [-6.253, 1.264, -11.373], [-12.456, 4.582, -9.347], [-4.141, 4.527, -9.334], [-8.337, 4.548, -9.315], [-10.411, 2.947, -9.395], [-2.044, 2.946, -9.383], [-6.244, 2.96, -9.349], [-4.149, 5.902, -7.271], [-8.32, 5.907, -7.259], [-12.464, 5.908, -7.263], [-10.394, 1.361, -7.291], [-2.072, 1.358, -7.283], [-6.234, 1.346, -7.273], [-8.311, 4.554, -5.194], [-4.156, 4.554, -5.194], [0.0, 4.554, -5.194], [-10.389, 2.951, -5.194], [-6.233, 2.951, -5.194], [-2.078, 2.951, -5.194], [-8.311, 0.0, -3.117], [-10.389, 1.348, -3.117], [-4.156, 0.0, -3.117], [-6.233, 1.348, -3.117], [0.0, 0.0, -3.117], [-2.078, 1.348, -3.117], [-8.311, 4.554, -1.039], [-4.156, 4.554, -1.039], [0.0, 4.554, -1.039], [-10.389, 2.951, -1.039], [-6.233, 2.951, -1.039], [-2.078, 2.951, -1.039], [-8.311, 0.0, 1.039], [-10.389, 1.348, 1.039], [-4.156, 0.0, 1.039], [-6.233, 1.348, 1.039], [0.0, 0.0, 1.039], [-2.078, 1.348, 1.039], [-8.311, 4.554, 3.117], [-4.156, 4.554, 3.117], [0.0, 4.554, 3.117], [-10.389, 2.951, 3.117], [-6.233, 2.951, 3.117], [-2.078, 2.951, 3.117], [-8.311, 0.0, 5.194], [-10.389, 1.348, 5.194], [-4.156, 0.0, 5.194], [-6.233, 1.348, 5.194], [0.0, 0.0, 5.194], [-2.078, 1.348, 5.194], [-4.17, 4.552, 7.258], [-8.287, 4.545, 7.261], [-12.467, 4.536, 7.254], [-10.375, 2.956, 7.277], [-2.091, 2.954, 7.278], [-6.224, 2.926, 7.308], [-4.191, 5.911, 9.32], [-8.248, 5.905, 9.327], [-0.009, 5.905, 9.306], [-10.365, 1.284, 9.319], [-2.094, 1.312, 9.332], [-6.222, 1.416, 9.465], [-10.253, 3.011, 11.245], [-4.103, 4.492, 11.365], [0.02, 4.51, 11.324], [-8.28, 4.715, 11.453], [-2.011, 2.856, 11.443], [-6.274, 2.963, 11.679], [-3.835, 5.715, 13.543], [-9.288, 5.744, 13.666], [-11.708, 4.69, 13.67], [-7.517, 1.771, 13.78], [-1.715, 1.362, 13.669], [-4.045, 2.803, 13.827], [-10.048, 2.671, 13.986], [-0.132, 2.822, 15.393], [-2.561, 3.953, 15.573], [-6.857, 5.906, 15.666], [-0.726, 5.793, 15.53], [-10.73, 0.788, 15.604], [-8.561, 4.009, 15.574], [-4.435, 0.964, 15.677], [-6.19, 2.936, 15.789], [-10.085, 2.731, 17.317], [-3.824, 2.76, 17.641], [-11.847, 4.674, 17.472], [-5.484, 4.762, 17.577], [-1.347, 1.813, 17.448], [-7.642, 1.73, 17.58], [-9.333, 5.644, 17.596], [-3.003, 5.727, 17.543], [-0.721, 5.87, 19.468], [-6.953, 5.804, 19.447], [-8.689, 3.78, 19.366], [-2.404, 3.922, 19.486], [-10.742, 0.974, 19.378], [-4.437, 0.844, 19.484], [-12.43, 2.913, 19.393], [-6.178, 2.847, 19.454], [-10.117, 2.777, 21.301], [-3.826, 2.703, 21.295], [-11.789, 4.742, 21.382], [-5.533, 4.67, 21.348], [-1.321, 1.749, 21.383], [-7.615, 1.825, 21.367], [-9.295, 5.724, 21.204], [-3.099, 5.691, 21.515]]}}], "notes_on_the_results": {"notes": ["the search could add or remove atoms at the chemical potentials given, as if from a reservoir, and the interface energy includes what that gained; had the two crystals been their only source, with pure elements left over or the alloy's proportions shifted, the same cells would give 0.65 J/m², or less if those elements reacted in turn"]}, "run_times": ["structure search with the learned potential PET-MAD, 4 runs (90 to 182 atoms): 546 to 745 s each on 16 vCPUs (AMD EPYC, Intel Xeon).", "r²SCAN relaxation in our DFT code (182 atoms): 175 s on 60 vCPUs (Intel Xeon).", "r²SCAN single point in our DFT code (182 atoms): 545 s on 60 vCPUs (Intel Xeon).", "r²SCAN relaxation in our DFT code, 3 runs (90 to 169 atoms): 72 to 391 s each on 16 vCPUs (AMD EPYC).", "r²SCAN single point in our DFT code, 2 runs (90 to 132 atoms): 144 to 225 s each on 16 vCPUs (AMD EPYC, Intel Xeon).", "r²SCAN single point in our DFT code (169 atoms): 186 s on 60 vCPUs (AMD EPYC)."]}